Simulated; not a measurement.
{"series": "the C vacancy in a stack of Al₂O₃ on 4H-SiC(0001), by its depth at interface 1, the Si face, (0001), of 4H-SiC under Al₂O₃", "what_changes": "its depth, and with it the local bonds and strain, and the potential of any built-in field, which in a glass is an accident of this small cell", "about": "These values are gathered from the members' own records, and the series may have further members that aren't given here. A pair of members is compared in the methods that have both. The methods disagree on it if two put it in opposite orders, each by more than any stated margin, and it's otherwise too close to tell if one is within that margin. Signs are counted likewise. A percentage is null where the mean size is within the margin. Agreement between methods doesn't show that they're right.", "quantities": [{"quantity": "the level +2/+1, in eV over the valence edge of 4H-SiC", "methods_and_checks": ["Plane-wave PAW DFT, with waves that fade out about a cutoff of 510 eV and end at 561, the one k-point (¼, ¼, ¼) and 0.01 eV of Gaussian smearing. The meta-GGA r²SCAN and the screened hybrid HSE06 each relaxed all the atoms, at a fixed lattice. Each cell is a periodic stack of 200 to 350 atoms or so, and a charge's images are corrected for in a model of layered dielectrics. Each charge has the lowest form that a search found near that site with the charge kept at the defect. Where a level lies outside the stack's gap, one of its charges is only metastable, and may lie several eV over a form that gives its carrier to the bands. A layer's band edges are calculated apart, in the same functional on a k-mesh, and lined up by the potential at its inner atoms. They are the bulk material's, and lack a thin layer's confinement, though a monolayer's are those of the lone sheet. A crystal's have r²SCAN's shift from spin–orbit coupling, which nothing else has, and a glass's lie in the tails of its bands. Against 10 measured levels of dangling bonds at Si and SiC under SiO₂, HSE06 was 0.58 eV off on average (28% of the gap). That failed our check, as it did no better between like cases than predicting no change. On Si its +1/0 levels were on average 0.31 eV too low (28%), and its 0/−1 levels 0.13 eV too high (12%). On SiC those of a C adatom over a second-layer C, which may not be the measured centre, were 2.01 eV too high (62%). On the hollow site, which was tried afterwards, its +1/0 level was 0.43 eV too low (13%), and its 0/−1 level 0.92 eV too high (28%). Against 46 measured levels of main-group defects in bulk crystals, placed in the middle of such stacks' channels, HSE06 gave a value for 43, and was 0.13 eV off on average (7% of the gap). That missed our marks, but beat predicting no change between like cases. Against 24 measured levels of transition metals placed likewise, HSE06 was 0.18 eV off on average (13% of the gap). That passed our check. Against 9 measured levels in insulators, which are less surely assigned, HSE06 gave a value for 7, and was 0.54 eV off on average (8% of the insulator's calculated gap), mostly too low. That missed our marks, but beat predicting no change between like cases. Against 36 measured valence offsets at insulators, HSE06 was 0.73 eV off on average (36% of their size), mostly too low. That missed our marks, but beat predicting no change between like cases. HSE06's isotropic hyperfine couplings were a median of 22% from 9 measured ones. That missed our marks, but beat predicting no change between like cases. On Al₂O₃ on 4H-SiC(0001): The disorder of so small a cell leaves a built-in field of about 0.9 V/nm in the film, in HSE06, which shifts its levels with depth."], "members": [{"member": "5.9 Å into the 4H-SiC from interface 2, the C face, (000-1), of 4H-SiC under Al₂O₃ (at C63, which was bonded to four Si)", "HSE06": 1.57, "HISS": 1.93, "TASK": 1.31, "r²SCAN": 1.15}, {"member": "4.0 Å into the 4H-SiC from interface 1, the Si face, (0001), of 4H-SiC under Al₂O₃ (at C94, which was bonded to four Si)", "HSE06": 1.51, "HISS": 1.85, "TASK": 1.26, "r²SCAN": 1.09}, {"member": "1.4 Å into the 4H-SiC from interface 1, the Si face, (0001), of 4H-SiC under Al₂O₃ (at C124, which was bonded to four Si)", "note": "In HSE06 these two charges are never the lowest together. In HSE06's charge +4, +3, +2 and +1 a neighbouring O has moved into the vacant site and left its own, which makes another defect. So a level between such a charge and another joins two different defects.", "HSE06": 2.09, "HISS": 2.46, "TASK": 1.73, "r²SCAN": 1.6}], "agreement": {"margin": 0.05, "HISS against HSE06": {"on_each_member's_sign": {"agree": 3, "disagree": 0}, "on_each_pair's_order": {"agree": 3, "disagree": 0}, "mean_difference": 0.357, "mean_absolute_difference_as_percent_of_the_mean_size": 20.7, "mean_absolute_difference_in_changes_between_members_as_percent_of_their_mean_size": 5.2}, "TASK against HSE06": {"on_each_member's_sign": {"agree": 3, "disagree": 0}, "on_each_pair's_order": {"agree": 2, "disagree": 0, "too_close_to_tell": 1}, "mean_difference": -0.29, "mean_absolute_difference_as_percent_of_the_mean_size": 16.8, "mean_absolute_difference_in_changes_between_members_as_percent_of_their_mean_size": 19.0}, "r²SCAN against HSE06": {"on_each_member's_sign": {"agree": 3, "disagree": 0}, "on_each_pair's_order": {"agree": 3, "disagree": 0}, "mean_difference": -0.443, "mean_absolute_difference_as_percent_of_the_mean_size": 25.7, "mean_absolute_difference_in_changes_between_members_as_percent_of_their_mean_size": 12.1}}}, {"quantity": "the level +1/0, in eV over the valence edge of 4H-SiC", "methods_and_checks": ["Plane-wave PAW DFT, with waves that fade out about a cutoff of 510 eV and end at 561, the one k-point (¼, ¼, ¼) and 0.01 eV of Gaussian smearing. The meta-GGA r²SCAN and the screened hybrid HSE06 each relaxed all the atoms, at a fixed lattice. Each cell is a periodic stack of 200 to 350 atoms or so, and a charge's images are corrected for in a model of layered dielectrics. Each charge has the lowest form that a search found near that site with the charge kept at the defect. Where a level lies outside the stack's gap, one of its charges is only metastable, and may lie several eV over a form that gives its carrier to the bands. A layer's band edges are calculated apart, in the same functional on a k-mesh, and lined up by the potential at its inner atoms. They are the bulk material's, and lack a thin layer's confinement, though a monolayer's are those of the lone sheet. A crystal's have r²SCAN's shift from spin–orbit coupling, which nothing else has, and a glass's lie in the tails of its bands. Against 10 measured levels of dangling bonds at Si and SiC under SiO₂, HSE06 was 0.58 eV off on average (28% of the gap). That failed our check, as it did no better between like cases than predicting no change. On Si its +1/0 levels were on average 0.31 eV too low (28%), and its 0/−1 levels 0.13 eV too high (12%). On SiC those of a C adatom over a second-layer C, which may not be the measured centre, were 2.01 eV too high (62%). On the hollow site, which was tried afterwards, its +1/0 level was 0.43 eV too low (13%), and its 0/−1 level 0.92 eV too high (28%). Against 46 measured levels of main-group defects in bulk crystals, placed in the middle of such stacks' channels, HSE06 gave a value for 43, and was 0.13 eV off on average (7% of the gap). That missed our marks, but beat predicting no change between like cases. Against 24 measured levels of transition metals placed likewise, HSE06 was 0.18 eV off on average (13% of the gap). That passed our check. Against 9 measured levels in insulators, which are less surely assigned, HSE06 gave a value for 7, and was 0.54 eV off on average (8% of the insulator's calculated gap), mostly too low. That missed our marks, but beat predicting no change between like cases. Against 36 measured valence offsets at insulators, HSE06 was 0.73 eV off on average (36% of their size), mostly too low. That missed our marks, but beat predicting no change between like cases. HSE06's isotropic hyperfine couplings were a median of 22% from 9 measured ones. That missed our marks, but beat predicting no change between like cases. On Al₂O₃ on 4H-SiC(0001): The disorder of so small a cell leaves a built-in field of about 0.9 V/nm in the film, in HSE06, which shifts its levels with depth."], "members": [{"member": "5.9 Å into the 4H-SiC from interface 2, the C face, (000-1), of 4H-SiC under Al₂O₃ (at C63, which was bonded to four Si)", "HSE06": 1.67, "HISS": 2.05, "TASK": 1.4, "r²SCAN": 1.39}, {"member": "4.0 Å into the 4H-SiC from interface 1, the Si face, (0001), of 4H-SiC under Al₂O₃ (at C94, which was bonded to four Si)", "HSE06": 1.58, "HISS": 1.95, "TASK": 1.31, "r²SCAN": 1.3}, {"member": "1.4 Å into the 4H-SiC from interface 1, the Si face, (0001), of 4H-SiC under Al₂O₃ (at C124, which was bonded to four Si)", "note": "In HSE06 these two charges are never the lowest together. In HSE06's charge +4, +3, +2 and +1 a neighbouring O has moved into the vacant site and left its own, which makes another defect. So a level between such a charge and another joins two different defects.", "HSE06": 1.75, "HISS": 2.32, "TASK": 1.21, "r²SCAN": 1.31}], "agreement": {"margin": 0.05, "HISS against HSE06": {"on_each_member's_sign": {"agree": 3, "disagree": 0}, "on_each_pair's_order": {"agree": 3, "disagree": 0}, "mean_difference": 0.44, "mean_absolute_difference_as_percent_of_the_mean_size": 26.4, "mean_absolute_difference_in_changes_between_members_as_percent_of_their_mean_size": 117.6}, "TASK against HSE06": {"on_each_member's_sign": {"agree": 3, "disagree": 0}, "on_each_pair's_order": {"agree": 1, "disagree": 2}, "mean_difference": -0.36, "mean_absolute_difference_as_percent_of_the_mean_size": 21.6, "mean_absolute_difference_in_changes_between_members_as_percent_of_their_mean_size": 158.8}, "r²SCAN against HSE06": {"on_each_member's_sign": {"agree": 3, "disagree": 0}, "on_each_pair's_order": {"agree": 1, "disagree": 1, "too_close_to_tell": 1}, "mean_difference": -0.333, "mean_absolute_difference_as_percent_of_the_mean_size": 20.0, "mean_absolute_difference_in_changes_between_members_as_percent_of_their_mean_size": 94.1}}}, {"quantity": "the level 0/−1, in eV over the valence edge of 4H-SiC", "methods_and_checks": ["Plane-wave PAW DFT, with waves that fade out about a cutoff of 510 eV and end at 561, the one k-point (¼, ¼, ¼) and 0.01 eV of Gaussian smearing. The meta-GGA r²SCAN and the screened hybrid HSE06 each relaxed all the atoms, at a fixed lattice. Each cell is a periodic stack of 200 to 350 atoms or so, and a charge's images are corrected for in a model of layered dielectrics. Each charge has the lowest form that a search found near that site with the charge kept at the defect. Where a level lies outside the stack's gap, one of its charges is only metastable, and may lie several eV over a form that gives its carrier to the bands. A layer's band edges are calculated apart, in the same functional on a k-mesh, and lined up by the potential at its inner atoms. They are the bulk material's, and lack a thin layer's confinement, though a monolayer's are those of the lone sheet. A crystal's have r²SCAN's shift from spin–orbit coupling, which nothing else has, and a glass's lie in the tails of its bands. Against 10 measured levels of dangling bonds at Si and SiC under SiO₂, HSE06 was 0.58 eV off on average (28% of the gap). That failed our check, as it did no better between like cases than predicting no change. On Si its +1/0 levels were on average 0.31 eV too low (28%), and its 0/−1 levels 0.13 eV too high (12%). On SiC those of a C adatom over a second-layer C, which may not be the measured centre, were 2.01 eV too high (62%). On the hollow site, which was tried afterwards, its +1/0 level was 0.43 eV too low (13%), and its 0/−1 level 0.92 eV too high (28%). Against 46 measured levels of main-group defects in bulk crystals, placed in the middle of such stacks' channels, HSE06 gave a value for 43, and was 0.13 eV off on average (7% of the gap). That missed our marks, but beat predicting no change between like cases. Against 24 measured levels of transition metals placed likewise, HSE06 was 0.18 eV off on average (13% of the gap). That passed our check. Against 9 measured levels in insulators, which are less surely assigned, HSE06 gave a value for 7, and was 0.54 eV off on average (8% of the insulator's calculated gap), mostly too low. That missed our marks, but beat predicting no change between like cases. Against 36 measured valence offsets at insulators, HSE06 was 0.73 eV off on average (36% of their size), mostly too low. That missed our marks, but beat predicting no change between like cases. HSE06's isotropic hyperfine couplings were a median of 22% from 9 measured ones. That missed our marks, but beat predicting no change between like cases. On Al₂O₃ on 4H-SiC(0001): The disorder of so small a cell leaves a built-in field of about 0.9 V/nm in the film, in HSE06, which shifts its levels with depth."], "members": [{"member": "5.9 Å into the 4H-SiC from interface 2, the C face, (000-1), of 4H-SiC under Al₂O₃ (at C63, which was bonded to four Si)", "note": "In HSE06 these two charges are never the lowest together.", "HSE06": 2.85, "HISS": 3.28, "TASK": 2.6, "r²SCAN": 2.36}, {"member": "4.0 Å into the 4H-SiC from interface 1, the Si face, (0001), of 4H-SiC under Al₂O₃ (at C94, which was bonded to four Si)", "HSE06": 2.79, "HISS": 3.2, "TASK": 2.56, "r²SCAN": 2.32}, {"member": "1.4 Å into the 4H-SiC from interface 1, the Si face, (0001), of 4H-SiC under Al₂O₃ (at C124, which was bonded to four Si)", "note": "In HSE06 these two charges are never the lowest together. In HSE06's charge +4, +3, +2 and +1 a neighbouring O has moved into the vacant site and left its own, which makes another defect. So a level between such a charge and another joins two different defects.", "HSE06": 3.12, "HISS": 3.59, "TASK": 2.86, "r²SCAN": 2.61}], "agreement": {"margin": 0.05, "HISS against HSE06": {"on_each_member's_sign": {"agree": 3, "disagree": 0}, "on_each_pair's_order": {"agree": 3, "disagree": 0}, "mean_difference": 0.437, "mean_absolute_difference_as_percent_of_the_mean_size": 15.0, "mean_absolute_difference_in_changes_between_members_as_percent_of_their_mean_size": 18.2}, "TASK against HSE06": {"on_each_member's_sign": {"agree": 3, "disagree": 0}, "on_each_pair's_order": {"agree": 2, "disagree": 0, "too_close_to_tell": 1}, "mean_difference": -0.247, "mean_absolute_difference_as_percent_of_the_mean_size": 8.4, "mean_absolute_difference_in_changes_between_members_as_percent_of_their_mean_size": 9.1}, "r²SCAN against HSE06": {"on_each_member's_sign": {"agree": 3, "disagree": 0}, "on_each_pair's_order": {"agree": 2, "disagree": 0, "too_close_to_tell": 1}, "mean_difference": -0.49, "mean_absolute_difference_as_percent_of_the_mean_size": 16.8, "mean_absolute_difference_in_changes_between_members_as_percent_of_their_mean_size": 12.1}}}, {"quantity": "the level 0/−2, in eV over the valence edge of 4H-SiC", "methods_and_checks": ["Plane-wave PAW DFT, with waves that fade out about a cutoff of 510 eV and end at 561, the one k-point (¼, ¼, ¼) and 0.01 eV of Gaussian smearing. The meta-GGA r²SCAN and the screened hybrid HSE06 each relaxed all the atoms, at a fixed lattice. Each cell is a periodic stack of 200 to 350 atoms or so, and a charge's images are corrected for in a model of layered dielectrics. Each charge has the lowest form that a search found near that site with the charge kept at the defect. Where a level lies outside the stack's gap, one of its charges is only metastable, and may lie several eV over a form that gives its carrier to the bands. A layer's band edges are calculated apart, in the same functional on a k-mesh, and lined up by the potential at its inner atoms. They are the bulk material's, and lack a thin layer's confinement, though a monolayer's are those of the lone sheet. A crystal's have r²SCAN's shift from spin–orbit coupling, which nothing else has, and a glass's lie in the tails of its bands. Against 10 measured levels of dangling bonds at Si and SiC under SiO₂, HSE06 was 0.58 eV off on average (28% of the gap). That failed our check, as it did no better between like cases than predicting no change. On Si its +1/0 levels were on average 0.31 eV too low (28%), and its 0/−1 levels 0.13 eV too high (12%). On SiC those of a C adatom over a second-layer C, which may not be the measured centre, were 2.01 eV too high (62%). On the hollow site, which was tried afterwards, its +1/0 level was 0.43 eV too low (13%), and its 0/−1 level 0.92 eV too high (28%). Against 46 measured levels of main-group defects in bulk crystals, placed in the middle of such stacks' channels, HSE06 gave a value for 43, and was 0.13 eV off on average (7% of the gap). That missed our marks, but beat predicting no change between like cases. Against 24 measured levels of transition metals placed likewise, HSE06 was 0.18 eV off on average (13% of the gap). That passed our check. Against 9 measured levels in insulators, which are less surely assigned, HSE06 gave a value for 7, and was 0.54 eV off on average (8% of the insulator's calculated gap), mostly too low. That missed our marks, but beat predicting no change between like cases. Against 36 measured valence offsets at insulators, HSE06 was 0.73 eV off on average (36% of their size), mostly too low. That missed our marks, but beat predicting no change between like cases. HSE06's isotropic hyperfine couplings were a median of 22% from 9 measured ones. That missed our marks, but beat predicting no change between like cases. On Al₂O₃ on 4H-SiC(0001): The disorder of so small a cell leaves a built-in field of about 0.9 V/nm in the film, in HSE06, which shifts its levels with depth."], "members": [{"member": "5.9 Å into the 4H-SiC from interface 2, the C face, (000-1), of 4H-SiC under Al₂O₃ (at C63, which was bonded to four Si)", "HSE06": 2.82, "HISS": 3.23, "TASK": 2.49, "r²SCAN": 2.37}, {"member": "1.4 Å into the 4H-SiC from interface 1, the Si face, (0001), of 4H-SiC under Al₂O₃ (at C124, which was bonded to four Si)", "note": "In HSE06's charge +4, +3, +2 and +1 a neighbouring O has moved into the vacant site and left its own, which makes another defect. So a level between such a charge and another joins two different defects.", "HSE06": 2.92, "HISS": 3.34, "TASK": 2.62, "r²SCAN": 2.48}], "agreement": {"margin": 0.05, "HISS against HSE06": {"on_each_member's_sign": {"agree": 2, "disagree": 0}, "on_each_pair's_order": {"agree": 1, "disagree": 0}, "mean_difference": 0.415, "mean_absolute_difference_as_percent_of_the_mean_size": 14.5, "mean_absolute_difference_in_changes_between_members_as_percent_of_their_mean_size": 10.0}, "TASK against HSE06": {"on_each_member's_sign": {"agree": 2, "disagree": 0}, "on_each_pair's_order": {"agree": 1, "disagree": 0}, "mean_difference": -0.315, "mean_absolute_difference_as_percent_of_the_mean_size": 11.0, "mean_absolute_difference_in_changes_between_members_as_percent_of_their_mean_size": 30.0}, "r²SCAN against HSE06": {"on_each_member's_sign": {"agree": 2, "disagree": 0}, "on_each_pair's_order": {"agree": 1, "disagree": 0}, "mean_difference": -0.445, "mean_absolute_difference_as_percent_of_the_mean_size": 15.5, "mean_absolute_difference_in_changes_between_members_as_percent_of_their_mean_size": 10.0}}}, {"quantity": "the level −1/−2, in eV over the valence edge of 4H-SiC", "methods_and_checks": ["Plane-wave PAW DFT, with waves that fade out about a cutoff of 510 eV and end at 561, the one k-point (¼, ¼, ¼) and 0.01 eV of Gaussian smearing. The meta-GGA r²SCAN and the screened hybrid HSE06 each relaxed all the atoms, at a fixed lattice. Each cell is a periodic stack of 200 to 350 atoms or so, and a charge's images are corrected for in a model of layered dielectrics. Each charge has the lowest form that a search found near that site with the charge kept at the defect. Where a level lies outside the stack's gap, one of its charges is only metastable, and may lie several eV over a form that gives its carrier to the bands. A layer's band edges are calculated apart, in the same functional on a k-mesh, and lined up by the potential at its inner atoms. They are the bulk material's, and lack a thin layer's confinement, though a monolayer's are those of the lone sheet. A crystal's have r²SCAN's shift from spin–orbit coupling, which nothing else has, and a glass's lie in the tails of its bands. Against 10 measured levels of dangling bonds at Si and SiC under SiO₂, HSE06 was 0.58 eV off on average (28% of the gap). That failed our check, as it did no better between like cases than predicting no change. On Si its +1/0 levels were on average 0.31 eV too low (28%), and its 0/−1 levels 0.13 eV too high (12%). On SiC those of a C adatom over a second-layer C, which may not be the measured centre, were 2.01 eV too high (62%). On the hollow site, which was tried afterwards, its +1/0 level was 0.43 eV too low (13%), and its 0/−1 level 0.92 eV too high (28%). Against 46 measured levels of main-group defects in bulk crystals, placed in the middle of such stacks' channels, HSE06 gave a value for 43, and was 0.13 eV off on average (7% of the gap). That missed our marks, but beat predicting no change between like cases. Against 24 measured levels of transition metals placed likewise, HSE06 was 0.18 eV off on average (13% of the gap). That passed our check. Against 9 measured levels in insulators, which are less surely assigned, HSE06 gave a value for 7, and was 0.54 eV off on average (8% of the insulator's calculated gap), mostly too low. That missed our marks, but beat predicting no change between like cases. Against 36 measured valence offsets at insulators, HSE06 was 0.73 eV off on average (36% of their size), mostly too low. That missed our marks, but beat predicting no change between like cases. HSE06's isotropic hyperfine couplings were a median of 22% from 9 measured ones. That missed our marks, but beat predicting no change between like cases. On Al₂O₃ on 4H-SiC(0001): The disorder of so small a cell leaves a built-in field of about 0.9 V/nm in the film, in HSE06, which shifts its levels with depth."], "members": [{"member": "5.9 Å into the 4H-SiC from interface 2, the C face, (000-1), of 4H-SiC under Al₂O₃ (at C63, which was bonded to four Si)", "note": "In HSE06 these two charges are never the lowest together.", "HSE06": 2.78, "HISS": 3.19, "TASK": 2.39, "r²SCAN": 2.39}, {"member": "4.0 Å into the 4H-SiC from interface 1, the Si face, (0001), of 4H-SiC under Al₂O₃ (at C94, which was bonded to four Si)", "HSE06": 2.81, "HISS": 3.26, "TASK": 2.41, "r²SCAN": 2.38}, {"member": "1.4 Å into the 4H-SiC from interface 1, the Si face, (0001), of 4H-SiC under Al₂O₃ (at C124, which was bonded to four Si)", "note": "In HSE06 these two charges are never the lowest together. In HSE06's charge +4, +3, +2 and +1 a neighbouring O has moved into the vacant site and left its own, which makes another defect. So a level between such a charge and another joins two different defects.", "HSE06": 2.72, "HISS": 3.1, "TASK": 2.37, "r²SCAN": 2.34}], "agreement": {"margin": 0.05, "HISS against HSE06": {"on_each_member's_sign": {"agree": 3, "disagree": 0}, "on_each_pair's_order": {"agree": 2, "disagree": 0, "too_close_to_tell": 1}, "mean_difference": 0.413, "mean_absolute_difference_as_percent_of_the_mean_size": 14.9, "mean_absolute_difference_in_changes_between_members_as_percent_of_their_mean_size": 77.8}, "TASK against HSE06": {"on_each_member's_sign": {"agree": 3, "disagree": 0}, "on_each_pair's_order": {"agree": 0, "disagree": 0, "too_close_to_tell": 3}, "mean_difference": -0.38, "mean_absolute_difference_as_percent_of_the_mean_size": 13.7, "mean_absolute_difference_in_changes_between_members_as_percent_of_their_mean_size": 55.6}, "r²SCAN against HSE06": {"on_each_member's_sign": {"agree": 3, "disagree": 0}, "on_each_pair's_order": {"agree": 0, "disagree": 0, "too_close_to_tell": 3}, "mean_difference": -0.4, "mean_absolute_difference_as_percent_of_the_mean_size": 14.4, "mean_absolute_difference_in_changes_between_members_as_percent_of_their_mean_size": 55.6}}}, {"quantity": "the formation energy of charge +2, in eV, with atoms exchanged with their elements and the Fermi level at the valence edge of 4H-SiC", "methods_and_checks": ["Plane-wave PAW DFT, with waves that fade out about a cutoff of 510 eV and end at 561, the one k-point (¼, ¼, ¼) and 0.01 eV of Gaussian smearing. The meta-GGA r²SCAN and the screened hybrid HSE06 each relaxed all the atoms, at a fixed lattice. Each cell is a periodic stack of 200 to 350 atoms or so, and a charge's images are corrected for in a model of layered dielectrics. Each charge has the lowest form that a search found near that site with the charge kept at the defect. Where a level lies outside the stack's gap, one of its charges is only metastable, and may lie several eV over a form that gives its carrier to the bands. A layer's band edges are calculated apart, in the same functional on a k-mesh, and lined up by the potential at its inner atoms. They are the bulk material's, and lack a thin layer's confinement, though a monolayer's are those of the lone sheet. A crystal's have r²SCAN's shift from spin–orbit coupling, which nothing else has, and a glass's lie in the tails of its bands. Against 10 measured levels of dangling bonds at Si and SiC under SiO₂, HSE06 was 0.58 eV off on average (28% of the gap). That failed our check, as it did no better between like cases than predicting no change. On Si its +1/0 levels were on average 0.31 eV too low (28%), and its 0/−1 levels 0.13 eV too high (12%). On SiC those of a C adatom over a second-layer C, which may not be the measured centre, were 2.01 eV too high (62%). On the hollow site, which was tried afterwards, its +1/0 level was 0.43 eV too low (13%), and its 0/−1 level 0.92 eV too high (28%). Against 46 measured levels of main-group defects in bulk crystals, placed in the middle of such stacks' channels, HSE06 gave a value for 43, and was 0.13 eV off on average (7% of the gap). That missed our marks, but beat predicting no change between like cases. Against 24 measured levels of transition metals placed likewise, HSE06 was 0.18 eV off on average (13% of the gap). That passed our check. Against 9 measured levels in insulators, which are less surely assigned, HSE06 gave a value for 7, and was 0.54 eV off on average (8% of the insulator's calculated gap), mostly too low. That missed our marks, but beat predicting no change between like cases. Against 36 measured valence offsets at insulators, HSE06 was 0.73 eV off on average (36% of their size), mostly too low. That missed our marks, but beat predicting no change between like cases. HSE06's isotropic hyperfine couplings were a median of 22% from 9 measured ones. That missed our marks, but beat predicting no change between like cases. On Al₂O₃ on 4H-SiC(0001): The disorder of so small a cell leaves a built-in field of about 0.9 V/nm in the film, in HSE06, which shifts its levels with depth."], "members": [{"member": "5.9 Å into the 4H-SiC from interface 2, the C face, (000-1), of 4H-SiC under Al₂O₃ (at C63, which was bonded to four Si)", "HSE06": 1.58, "HISS": 1.36, "r²SCAN": 2.36}, {"member": "4.0 Å into the 4H-SiC from interface 1, the Si face, (0001), of 4H-SiC under Al₂O₃ (at C94, which was bonded to four Si)", "HSE06": 1.62, "HISS": 1.39, "r²SCAN": 2.39}, {"member": "1.4 Å into the 4H-SiC from interface 1, the Si face, (0001), of 4H-SiC under Al₂O₃ (at C124, which was bonded to four Si)", "note": "In HSE06's charge +4, +3, +2 and +1 a neighbouring O has moved into the vacant site and left its own, which makes another defect. So a level between such a charge and another joins two different defects.", "HSE06": 0.62, "HISS": 0.14, "r²SCAN": 1.63}], "agreement": {"margin": 0.05, "all methods": {"on_each_member's_sign": {"agree": 3, "disagree": 0}, "on_each_pair's_order": {"agree": 2, "disagree": 0, "too_close_to_tell": 1}}, "HISS against HSE06": {"on_each_member's_sign": {"agree": 3, "disagree": 0}, "on_each_pair's_order": {"agree": 2, "disagree": 0, "too_close_to_tell": 1}, "mean_difference": -0.31, "mean_absolute_difference_as_percent_of_the_mean_size": 24.3, "mean_absolute_difference_in_changes_between_members_as_percent_of_their_mean_size": 26.0}, "r²SCAN against HSE06": {"on_each_member's_sign": {"agree": 3, "disagree": 0}, "on_each_pair's_order": {"agree": 2, "disagree": 0, "too_close_to_tell": 1}, "mean_difference": 0.853, "mean_absolute_difference_as_percent_of_the_mean_size": 67.0, "mean_absolute_difference_in_changes_between_members_as_percent_of_their_mean_size": 24.0}}}, {"quantity": "the formation energy of charge +1, in eV, with atoms exchanged with their elements and the Fermi level at the valence edge of 4H-SiC", "methods_and_checks": ["Plane-wave PAW DFT, with waves that fade out about a cutoff of 510 eV and end at 561, the one k-point (¼, ¼, ¼) and 0.01 eV of Gaussian smearing. The meta-GGA r²SCAN and the screened hybrid HSE06 each relaxed all the atoms, at a fixed lattice. Each cell is a periodic stack of 200 to 350 atoms or so, and a charge's images are corrected for in a model of layered dielectrics. Each charge has the lowest form that a search found near that site with the charge kept at the defect. Where a level lies outside the stack's gap, one of its charges is only metastable, and may lie several eV over a form that gives its carrier to the bands. A layer's band edges are calculated apart, in the same functional on a k-mesh, and lined up by the potential at its inner atoms. They are the bulk material's, and lack a thin layer's confinement, though a monolayer's are those of the lone sheet. A crystal's have r²SCAN's shift from spin–orbit coupling, which nothing else has, and a glass's lie in the tails of its bands. Against 10 measured levels of dangling bonds at Si and SiC under SiO₂, HSE06 was 0.58 eV off on average (28% of the gap). That failed our check, as it did no better between like cases than predicting no change. On Si its +1/0 levels were on average 0.31 eV too low (28%), and its 0/−1 levels 0.13 eV too high (12%). On SiC those of a C adatom over a second-layer C, which may not be the measured centre, were 2.01 eV too high (62%). On the hollow site, which was tried afterwards, its +1/0 level was 0.43 eV too low (13%), and its 0/−1 level 0.92 eV too high (28%). Against 46 measured levels of main-group defects in bulk crystals, placed in the middle of such stacks' channels, HSE06 gave a value for 43, and was 0.13 eV off on average (7% of the gap). That missed our marks, but beat predicting no change between like cases. Against 24 measured levels of transition metals placed likewise, HSE06 was 0.18 eV off on average (13% of the gap). That passed our check. Against 9 measured levels in insulators, which are less surely assigned, HSE06 gave a value for 7, and was 0.54 eV off on average (8% of the insulator's calculated gap), mostly too low. That missed our marks, but beat predicting no change between like cases. Against 36 measured valence offsets at insulators, HSE06 was 0.73 eV off on average (36% of their size), mostly too low. That missed our marks, but beat predicting no change between like cases. HSE06's isotropic hyperfine couplings were a median of 22% from 9 measured ones. That missed our marks, but beat predicting no change between like cases. On Al₂O₃ on 4H-SiC(0001): The disorder of so small a cell leaves a built-in field of about 0.9 V/nm in the film, in HSE06, which shifts its levels with depth."], "members": [{"member": "5.9 Å into the 4H-SiC from interface 2, the C face, (000-1), of 4H-SiC under Al₂O₃ (at C63, which was bonded to four Si)", "HSE06": 3.16, "HISS": 3.28, "r²SCAN": 3.51}, {"member": "4.0 Å into the 4H-SiC from interface 1, the Si face, (0001), of 4H-SiC under Al₂O₃ (at C94, which was bonded to four Si)", "HSE06": 3.13, "HISS": 3.24, "r²SCAN": 3.48}, {"member": "1.4 Å into the 4H-SiC from interface 1, the Si face, (0001), of 4H-SiC under Al₂O₃ (at C124, which was bonded to four Si)", "note": "In HSE06's charge +4, +3, +2 and +1 a neighbouring O has moved into the vacant site and left its own, which makes another defect. So a level between such a charge and another joins two different defects.", "HSE06": 2.7, "HISS": 2.6, "r²SCAN": 3.22}], "agreement": {"margin": 0.05, "all methods": {"on_each_member's_sign": {"agree": 3, "disagree": 0}, "on_each_pair's_order": {"agree": 2, "disagree": 0, "too_close_to_tell": 1}}, "HISS against HSE06": {"on_each_member's_sign": {"agree": 3, "disagree": 0}, "on_each_pair's_order": {"agree": 2, "disagree": 0, "too_close_to_tell": 1}, "mean_difference": 0.0433, "mean_absolute_difference_as_percent_of_the_mean_size": 3.7, "mean_absolute_difference_in_changes_between_members_as_percent_of_their_mean_size": 47.8}, "r²SCAN against HSE06": {"on_each_member's_sign": {"agree": 3, "disagree": 0}, "on_each_pair's_order": {"agree": 2, "disagree": 0, "too_close_to_tell": 1}, "mean_difference": 0.407, "mean_absolute_difference_as_percent_of_the_mean_size": 13.6, "mean_absolute_difference_in_changes_between_members_as_percent_of_their_mean_size": 37.0}}}, {"quantity": "the formation energy of charge 0, in eV, with atoms exchanged with their elements", "methods_and_checks": ["Plane-wave PAW DFT, with waves that fade out about a cutoff of 510 eV and end at 561, the one k-point (¼, ¼, ¼) and 0.01 eV of Gaussian smearing. The meta-GGA r²SCAN and the screened hybrid HSE06 each relaxed all the atoms, at a fixed lattice. Each cell is a periodic stack of 200 to 350 atoms or so, and a charge's images are corrected for in a model of layered dielectrics. Each charge has the lowest form that a search found near that site with the charge kept at the defect. Where a level lies outside the stack's gap, one of its charges is only metastable, and may lie several eV over a form that gives its carrier to the bands. A layer's band edges are calculated apart, in the same functional on a k-mesh, and lined up by the potential at its inner atoms. They are the bulk material's, and lack a thin layer's confinement, though a monolayer's are those of the lone sheet. A crystal's have r²SCAN's shift from spin–orbit coupling, which nothing else has, and a glass's lie in the tails of its bands. Against 10 measured levels of dangling bonds at Si and SiC under SiO₂, HSE06 was 0.58 eV off on average (28% of the gap). That failed our check, as it did no better between like cases than predicting no change. On Si its +1/0 levels were on average 0.31 eV too low (28%), and its 0/−1 levels 0.13 eV too high (12%). On SiC those of a C adatom over a second-layer C, which may not be the measured centre, were 2.01 eV too high (62%). On the hollow site, which was tried afterwards, its +1/0 level was 0.43 eV too low (13%), and its 0/−1 level 0.92 eV too high (28%). Against 46 measured levels of main-group defects in bulk crystals, placed in the middle of such stacks' channels, HSE06 gave a value for 43, and was 0.13 eV off on average (7% of the gap). That missed our marks, but beat predicting no change between like cases. Against 24 measured levels of transition metals placed likewise, HSE06 was 0.18 eV off on average (13% of the gap). That passed our check. Against 9 measured levels in insulators, which are less surely assigned, HSE06 gave a value for 7, and was 0.54 eV off on average (8% of the insulator's calculated gap), mostly too low. That missed our marks, but beat predicting no change between like cases. Against 36 measured valence offsets at insulators, HSE06 was 0.73 eV off on average (36% of their size), mostly too low. That missed our marks, but beat predicting no change between like cases. HSE06's isotropic hyperfine couplings were a median of 22% from 9 measured ones. That missed our marks, but beat predicting no change between like cases. On Al₂O₃ on 4H-SiC(0001): The disorder of so small a cell leaves a built-in field of about 0.9 V/nm in the film, in HSE06, which shifts its levels with depth."], "members": [{"member": "5.9 Å into the 4H-SiC from interface 2, the C face, (000-1), of 4H-SiC under Al₂O₃ (at C63, which was bonded to four Si)", "HSE06": 4.83, "HISS": 5.34, "r²SCAN": 4.9}, {"member": "4.0 Å into the 4H-SiC from interface 1, the Si face, (0001), of 4H-SiC under Al₂O₃ (at C94, which was bonded to four Si)", "HSE06": 4.71, "HISS": 5.19, "r²SCAN": 4.78}, {"member": "1.4 Å into the 4H-SiC from interface 1, the Si face, (0001), of 4H-SiC under Al₂O₃ (at C124, which was bonded to four Si)", "note": "In HSE06's charge +4, +3, +2 and +1 a neighbouring O has moved into the vacant site and left its own, which makes another defect. So a level between such a charge and another joins two different defects.", "HSE06": 4.45, "HISS": 4.93, "r²SCAN": 4.53}], "agreement": {"margin": 0.05, "all methods": {"on_each_member's_sign": {"agree": 3, "disagree": 0}, "on_each_pair's_order": {"agree": 3, "disagree": 0}}, "HISS against HSE06": {"on_each_member's_sign": {"agree": 3, "disagree": 0}, "on_each_pair's_order": {"agree": 3, "disagree": 0}, "mean_difference": 0.49, "mean_absolute_difference_as_percent_of_the_mean_size": 10.5, "mean_absolute_difference_in_changes_between_members_as_percent_of_their_mean_size": 7.9}, "r²SCAN against HSE06": {"on_each_member's_sign": {"agree": 3, "disagree": 0}, "on_each_pair's_order": {"agree": 3, "disagree": 0}, "mean_difference": 0.0733, "mean_absolute_difference_as_percent_of_the_mean_size": 1.6, "mean_absolute_difference_in_changes_between_members_as_percent_of_their_mean_size": 2.6}}}, {"quantity": "the formation energy of charge −1, in eV, with atoms exchanged with their elements and the Fermi level at the valence edge of 4H-SiC", "methods_and_checks": ["Plane-wave PAW DFT, with waves that fade out about a cutoff of 510 eV and end at 561, the one k-point (¼, ¼, ¼) and 0.01 eV of Gaussian smearing. The meta-GGA r²SCAN and the screened hybrid HSE06 each relaxed all the atoms, at a fixed lattice. Each cell is a periodic stack of 200 to 350 atoms or so, and a charge's images are corrected for in a model of layered dielectrics. Each charge has the lowest form that a search found near that site with the charge kept at the defect. Where a level lies outside the stack's gap, one of its charges is only metastable, and may lie several eV over a form that gives its carrier to the bands. A layer's band edges are calculated apart, in the same functional on a k-mesh, and lined up by the potential at its inner atoms. They are the bulk material's, and lack a thin layer's confinement, though a monolayer's are those of the lone sheet. A crystal's have r²SCAN's shift from spin–orbit coupling, which nothing else has, and a glass's lie in the tails of its bands. Against 10 measured levels of dangling bonds at Si and SiC under SiO₂, HSE06 was 0.58 eV off on average (28% of the gap). That failed our check, as it did no better between like cases than predicting no change. On Si its +1/0 levels were on average 0.31 eV too low (28%), and its 0/−1 levels 0.13 eV too high (12%). On SiC those of a C adatom over a second-layer C, which may not be the measured centre, were 2.01 eV too high (62%). On the hollow site, which was tried afterwards, its +1/0 level was 0.43 eV too low (13%), and its 0/−1 level 0.92 eV too high (28%). Against 46 measured levels of main-group defects in bulk crystals, placed in the middle of such stacks' channels, HSE06 gave a value for 43, and was 0.13 eV off on average (7% of the gap). That missed our marks, but beat predicting no change between like cases. Against 24 measured levels of transition metals placed likewise, HSE06 was 0.18 eV off on average (13% of the gap). That passed our check. Against 9 measured levels in insulators, which are less surely assigned, HSE06 gave a value for 7, and was 0.54 eV off on average (8% of the insulator's calculated gap), mostly too low. That missed our marks, but beat predicting no change between like cases. Against 36 measured valence offsets at insulators, HSE06 was 0.73 eV off on average (36% of their size), mostly too low. That missed our marks, but beat predicting no change between like cases. HSE06's isotropic hyperfine couplings were a median of 22% from 9 measured ones. That missed our marks, but beat predicting no change between like cases. On Al₂O₃ on 4H-SiC(0001): The disorder of so small a cell leaves a built-in field of about 0.9 V/nm in the film, in HSE06, which shifts its levels with depth."], "members": [{"member": "5.9 Å into the 4H-SiC from interface 2, the C face, (000-1), of 4H-SiC under Al₂O₃ (at C63, which was bonded to four Si)", "HSE06": 7.68, "HISS": 8.61, "r²SCAN": 7.26}, {"member": "4.0 Å into the 4H-SiC from interface 1, the Si face, (0001), of 4H-SiC under Al₂O₃ (at C94, which was bonded to four Si)", "HSE06": 7.49, "HISS": 8.39, "r²SCAN": 7.1}, {"member": "1.4 Å into the 4H-SiC from interface 1, the Si face, (0001), of 4H-SiC under Al₂O₃ (at C124, which was bonded to four Si)", "note": "In HSE06's charge +4, +3, +2 and +1 a neighbouring O has moved into the vacant site and left its own, which makes another defect. So a level between such a charge and another joins two different defects.", "HSE06": 7.58, "HISS": 8.51, "r²SCAN": 7.15}], "agreement": {"margin": 0.05, "all methods": {"on_each_member's_sign": {"agree": 3, "disagree": 0}, "on_each_pair's_order": {"agree": 2, "disagree": 0, "too_close_to_tell": 1}}, "HISS against HSE06": {"on_each_member's_sign": {"agree": 3, "disagree": 0}, "on_each_pair's_order": {"agree": 3, "disagree": 0}, "mean_difference": 0.92, "mean_absolute_difference_as_percent_of_the_mean_size": 12.1, "mean_absolute_difference_in_changes_between_members_as_percent_of_their_mean_size": 15.8}, "r²SCAN against HSE06": {"on_each_member's_sign": {"agree": 3, "disagree": 0}, "on_each_pair's_order": {"agree": 2, "disagree": 0, "too_close_to_tell": 1}, "mean_difference": -0.413, "mean_absolute_difference_as_percent_of_the_mean_size": 5.5, "mean_absolute_difference_in_changes_between_members_as_percent_of_their_mean_size": 21.1}}}, {"quantity": "the formation energy of charge −2, in eV, with atoms exchanged with their elements and the Fermi level at the valence edge of 4H-SiC", "methods_and_checks": ["Plane-wave PAW DFT, with waves that fade out about a cutoff of 510 eV and end at 561, the one k-point (¼, ¼, ¼) and 0.01 eV of Gaussian smearing. The meta-GGA r²SCAN and the screened hybrid HSE06 each relaxed all the atoms, at a fixed lattice. Each cell is a periodic stack of 200 to 350 atoms or so, and a charge's images are corrected for in a model of layered dielectrics. Each charge has the lowest form that a search found near that site with the charge kept at the defect. Where a level lies outside the stack's gap, one of its charges is only metastable, and may lie several eV over a form that gives its carrier to the bands. A layer's band edges are calculated apart, in the same functional on a k-mesh, and lined up by the potential at its inner atoms. They are the bulk material's, and lack a thin layer's confinement, though a monolayer's are those of the lone sheet. A crystal's have r²SCAN's shift from spin–orbit coupling, which nothing else has, and a glass's lie in the tails of its bands. Against 10 measured levels of dangling bonds at Si and SiC under SiO₂, HSE06 was 0.58 eV off on average (28% of the gap). That failed our check, as it did no better between like cases than predicting no change. On Si its +1/0 levels were on average 0.31 eV too low (28%), and its 0/−1 levels 0.13 eV too high (12%). On SiC those of a C adatom over a second-layer C, which may not be the measured centre, were 2.01 eV too high (62%). On the hollow site, which was tried afterwards, its +1/0 level was 0.43 eV too low (13%), and its 0/−1 level 0.92 eV too high (28%). Against 46 measured levels of main-group defects in bulk crystals, placed in the middle of such stacks' channels, HSE06 gave a value for 43, and was 0.13 eV off on average (7% of the gap). That missed our marks, but beat predicting no change between like cases. Against 24 measured levels of transition metals placed likewise, HSE06 was 0.18 eV off on average (13% of the gap). That passed our check. Against 9 measured levels in insulators, which are less surely assigned, HSE06 gave a value for 7, and was 0.54 eV off on average (8% of the insulator's calculated gap), mostly too low. That missed our marks, but beat predicting no change between like cases. Against 36 measured valence offsets at insulators, HSE06 was 0.73 eV off on average (36% of their size), mostly too low. That missed our marks, but beat predicting no change between like cases. HSE06's isotropic hyperfine couplings were a median of 22% from 9 measured ones. That missed our marks, but beat predicting no change between like cases. On Al₂O₃ on 4H-SiC(0001): The disorder of so small a cell leaves a built-in field of about 0.9 V/nm in the film, in HSE06, which shifts its levels with depth."], "members": [{"member": "5.9 Å into the 4H-SiC from interface 2, the C face, (000-1), of 4H-SiC under Al₂O₃ (at C63, which was bonded to four Si)", "HSE06": 10.46, "HISS": 11.81, "r²SCAN": 9.65}, {"member": "4.0 Å into the 4H-SiC from interface 1, the Si face, (0001), of 4H-SiC under Al₂O₃ (at C94, which was bonded to four Si)", "HSE06": 10.3, "HISS": 11.64, "r²SCAN": 9.48}, {"member": "1.4 Å into the 4H-SiC from interface 1, the Si face, (0001), of 4H-SiC under Al₂O₃ (at C124, which was bonded to four Si)", "note": "In HSE06's charge +4, +3, +2 and +1 a neighbouring O has moved into the vacant site and left its own, which makes another defect. So a level between such a charge and another joins two different defects.", "HSE06": 10.3, "HISS": 11.61, "r²SCAN": 9.49}], "agreement": {"margin": 0.05, "all methods": {"on_each_member's_sign": {"agree": 3, "disagree": 0}, "on_each_pair's_order": {"agree": 2, "disagree": 0, "too_close_to_tell": 1}}, "HISS against HSE06": {"on_each_member's_sign": {"agree": 3, "disagree": 0}, "on_each_pair's_order": {"agree": 2, "disagree": 0, "too_close_to_tell": 1}, "mean_difference": 1.33, "mean_absolute_difference_as_percent_of_the_mean_size": 12.9, "mean_absolute_difference_in_changes_between_members_as_percent_of_their_mean_size": 25.0}, "r²SCAN against HSE06": {"on_each_member's_sign": {"agree": 3, "disagree": 0}, "on_each_pair's_order": {"agree": 2, "disagree": 0, "too_close_to_tell": 1}, "mean_difference": -0.813, "mean_absolute_difference_as_percent_of_the_mean_size": 7.9, "mean_absolute_difference_in_changes_between_members_as_percent_of_their_mean_size": 6.2}}}]}